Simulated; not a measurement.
{"formula": "CaAu3Ge2", "space_group": "C2/m", "property": "plasma frequency and Fermi velocity", "method": {"name": "r²SCAN", "program": "The DFT code and BoltzTraP2 26.3.1", "known_error": "In our tests on 28 metals, its plasma frequencies missed the measured ones by 13% in the median and were mostly too high, most of all in the magnets Fe and FeSn, at 1.7 and 2.6 times the measured."}, "notes": ["BoltzTraP2 interpolated the bands from 1978 irreducible k-points. The sums over the Fermi surface are at 300 K, without spin–orbit coupling. The plasma frequency is Drude's, unscreened. All electrons are taken to have one mean free path λ, which isn't calculated. Correlations that make electrons heavier are left out."], "structure": {"cell": {"a": 16.114, "b": 4.502, "c": 6.836, "beta": 108.94}, "sites": [["Ca", "4i", 0.1238, 0, 0.1871], ["Au", "4i", 0.0637, 0, 0.7102], ["Au", "4i", 0.3132, 0, 0.0443], ["Au", "4i", 0.3572, 0, 0.4849], ["Ge", "4i", 0.226, 0, 0.6683], ["Ge", "4i", 0.4907, 0, 0.1922]], "relaxed_in": "r²SCAN", "starting_structure": "a calculated one from the Alexandria database"}, "values": {"plasma_frequency_eV": 4.4, "rms_fermi_velocity_1e5_m_per_s": 6.76, "resistivity_times_mean_free_path_1e-16_ohm_m2": 18.5, "lowest_plasma_frequency_eV": 3.54, "highest_plasma_frequency_eV": 4.83, "resistivity_times_mean_free_path_along_best_axis_1e-16_ohm_m2": 16.2, "resistivity_times_mean_free_path_along_worst_axis_1e-16_ohm_m2": 25.3}, "ground_state": {"method": "r²SCAN", "program": "dft", "energy_above_hull_meV_per_atom": 59, "magnetic_order": "none"}, "notes_on_the_results": {"notes": ["The plasma frequency is 4.83 eV at 19° from [10−1], 4.72 along b and 3.54 at 27° from [101], with a root mean square of 4.40. On their own k-mesh, these sums have 0.32 states per eV and atom at the Fermi level.", "The resistivity times λ is 16.2 × 10⁻¹⁶ Ω m² along b, 16.3 at 23° from [10−1] and 25.3 at 23° from [101], with a harmonic mean of 18.5.", "The remaining notes are on the crystal's structure and ground state.", "Another structure of this formula, one from Alexandria in space group C2/m too but with its atoms arranged differently, lies 10 meV per atom below the crystal."]}, "run_times": {"this_property": ["r²SCAN single point with band energies, 8 runs (12 atoms, 200 k-points): from 15 s (bands at 104 k-points) to 50 s (bands at 989 k-points) on 16 vCPUs (AMD EPYC), summing to 4.0 min.", "BoltzTraP2, band interpolation and Boltzmann transport, 4 runs (12 atoms, 6 bands): from 5 s (104 irreducible k-points) to 29 s (1,978 irreducible k-points) on 4 vCPUs (AMD EPYC), summing to 50 s.", "Together these used 68 vCPU-minutes."]}}